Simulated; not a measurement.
{"material": "amorphous AlScO₃ on GaN", "family": "amorphous insulators on GaN and silicon carbide", "design": {"channel": "GaN", "host": "Sc", "guest": "Al", "share": 0.5, "nitrogen": 0}, "what": "one periodic stack of amorphous AlScO₃ and GaN(0001), with two interfaces", "formula": "Al24Ga120Sc24H18N120O81", "method": "Quenched from the melt with the learned potential PET-MAD, and partly relaxed in r²SCAN with the channel's inner planes held. The barriers use this stack's line-up, HSE06 edges for the channel, and dielectric-dependent PBE0 edges for the vibrating glass. The channel is two mirrored halves, whose backs are capped with hydrogen and face each other across a gap.", "check_against_measurements": {"summary": "Barriers for holes were compared with 18 photoemission values from three groups, mostly of simple oxides on GaN. A change of insulator within one group's values was 0.63 eV off, against 1.03 eV for predicting no change, but among the metal oxides alone it was hardly better than predicting no change. Barriers for electrons failed the same check (1.6 eV off, no better than no change), and oxynitrides, the interface's own dipole and the other properties are unchecked.", "properties": {"barrier for holes": {"bar": "missed, with an error in a change of 0.63 eV, where 0.5 was allowed and predicting no change gives 1.03", "least_change_taken_as_resolved": "0.65 eV"}}, "failed": {"barrier for electrons": "an error in a change of 1.63 eV, against a bar of 0.50 and 1.60 for predicting no change"}}, "known_limit": "Against 12 measured cases on GaN and SiC, ten of this method's conduction edges were within about 0.8 eV, as often high as low. MgO's was about 3 eV too low, and that of an oxide of Al and Ti 1.5 eV too high. So a change in the barrier for electrons between insulators was no better than predicting none.", "caveats": ["By our own rule, a cell is partly crystallised if its cations' strongest Bragg peak is over half a perfect crystal's. Glassy ones have 0.15 to 0.4 of it, and some lie between.", "The hybrid's gaps of these glasses can miss those of real films by about 2 eV either way. Silica's is 9.9 eV against a measured 8.9 (Afanas'ev and Stesmans, 2000), and MgO's barriers on GaN are 2.3 eV for holes and 0.1 for electrons, against a measured 1.2 and 2.8 (Supardan and colleagues, 2019)."], "against_photoemission": "This very pair wasn't compared. In the check's Al₂O₃ on GaN, the insulator's conduction edge over the channel's valence edge is 0.13 eV above the median of 3 series of measurements (whose values span 0.8 eV), and the barrier for holes is within 0.1 eV of the median of 2 series of measurements (whose values span 0.8 eV). In the check's Al₀.₆₄Ti₀.₃₆O₁.₆₈ on GaN, the insulator's conduction edge over the channel's valence edge is 1.55 eV above one group's measured value, and the barrier for holes is 0.66 eV above one group's measured value. This design may miss by another amount.", "quench_ps": 13.8, "partly_crystallised": false, "strongest_bragg_peak_of_the_cations": 0.233, "barriers_ev": {"electrons": 1.848, "holes": 1.531}, "r2scan_gap_at_one_k_point_ev": 2.129, "largest_force_left_ev_angstrom": 0.094, "structure_from_learned_potential": {"lattice_angstrom": [[9.567, 5.524, 0.0], [-9.567, 5.524, 0.0], [0.0, 0.0, 45.42]], "sites_fractional": [["Ga", 0.0051, 0.5009, 0.6151], ["Ga", 0.1733, 0.8344, 0.6202], ["Ga", 0.0048, 0.0011, 0.6186], ["Ga", 0.1735, 0.3354, 0.6149], ["Ga", 0.3371, 0.666, 0.6189], ["Ga", 0.343, 0.1715, 0.6181], ["Ga", 0.5046, 0.5024, 0.6145], ["Ga", 0.6673, 0.8282, 0.6182], ["Ga", 0.5102, 0.9997, 0.6188], ["Ga", 0.6712, 0.3299, 0.616], ["Ga", 0.8354, 0.6677, 0.6166], ["Ga", 0.8371, 0.165, 0.6176], ["N", 0.1723, 0.6696, 0.6042], ["N", 0.3414, 0.0018, 0.6053], ["N", 0.1735, 0.1672, 0.6038], ["N", 0.3374, 0.5021, 0.602], ["N", 0.5022, 0.8308, 0.6037], ["N", 0.5063, 0.3351, 0.603], ["N", 0.6713, 0.668, 0.602], ["N", 0.8354, 0.9969, 0.6048], ["N", 0.6725, 0.1652, 0.6027], ["N", 0.8368, 0.5002, 0.6032], ["N", 0.006, 0.8341, 0.6047], ["N", 0.0035, 0.3318, 0.6026], ["Ga", 0.1683, 0.6681, 0.5609], ["Ga", 0.3346, 0.9999, 0.5616], ["Ga", 0.1676, 0.1663, 0.5606], ["Ga", 0.3337, 0.5011, 0.5597], ["Ga", 0.5002, 0.8329, 0.561], ["Ga", 0.5004, 0.3331, 0.5601], ["Ga", 0.6675, 0.6676, 0.5598], ["Ga", 0.8334, 0.9993, 0.5612], ["Ga", 0.6671, 0.1658, 0.5602], ["Ga", 0.8334, 0.5001, 0.5602], ["Ga", 0.0014, 0.8336, 0.5612], ["Ga", 0.9998, 0.3326, 0.56], ["N", 0.0, 0.5, 0.5465], ["N", 0.1667, 0.8333, 0.5465], ["N", 0.0, 0.0, 0.5465], ["N", 0.1667, 0.3333, 0.5465], ["N", 0.3333, 0.6667, 0.5465], ["N", 0.3333, 0.1667, 0.5465], ["N", 0.5, 0.5, 0.5465], ["N", 0.6667, 0.8333, 0.5465], ["N", 0.5, 0.0, 0.5465], ["N", 0.6667, 0.3333, 0.5465], ["N", 0.8333, 0.6667, 0.5465], ["N", 0.8333, 0.1667, 0.5465], ["Ga", 0.0, 0.5, 0.5034], ["Ga", 0.1667, 0.8333, 0.5034], ["Ga", 0.0, 0.0, 0.5034], ["Ga", 0.1667, 0.3333, 0.5034], ["Ga", 0.3333, 0.6667, 0.5034], ["Ga", 0.3333, 0.1667, 0.5034], ["Ga", 0.5, 0.5, 0.5034], ["Ga", 0.6667, 0.8333, 0.5034], ["Ga", 0.5, 0.0, 0.5034], ["Ga", 0.6667, 0.3333, 0.5034], ["Ga", 0.8333, 0.6667, 0.5034], ["Ga", 0.8333, 0.1667, 0.5034], ["N", 0.1667, 0.6667, 0.4893], ["N", 0.3333, 1.0, 0.4893], ["N", 0.1667, 0.1667, 0.4893], ["N", 0.3333, 0.5, 0.4893], ["N", 0.5, 0.8333, 0.4893], ["N", 0.5, 0.3333, 0.4893], ["N", 0.6667, 0.6667, 0.4893], ["N", 0.8333, 1.0, 0.4893], ["N", 0.6667, 0.1667, 0.4893], ["N", 0.8333, 0.5, 0.4893], ["N", 0.0, 0.8333, 0.4893], ["N", 1.0, 0.3333, 0.4893], ["Ga", 0.1667, 0.6667, 0.4462], ["Ga", 0.3333, 1.0, 0.4462], ["Ga", 0.1667, 0.1667, 0.4462], ["Ga", 0.3333, 0.5, 0.4462], ["Ga", 0.5, 0.8333, 0.4462], ["Ga", 0.5, 0.3333, 0.4462], ["Ga", 0.6667, 0.6667, 0.4462], ["Ga", 0.8333, 1.0, 0.4462], ["Ga", 0.6667, 0.1667, 0.4462], ["Ga", 0.8333, 0.5, 0.4462], ["Ga", 0.0, 0.8333, 0.4462], ["Ga", 1.0, 0.3333, 0.4462], ["N", 0.0, 0.5, 0.4321], ["N", 0.1667, 0.8333, 0.4321], ["N", 0.0, 0.0, 0.4321], ["N", 0.1667, 0.3333, 0.4321], ["N", 0.3333, 0.6667, 0.4321], ["N", 0.3333, 0.1667, 0.4321], ["N", 0.5, 0.5, 0.4321], ["N", 0.6667, 0.8333, 0.4321], ["N", 0.5, 0.0, 0.4321], ["N", 0.6667, 0.3333, 0.4321], ["N", 0.8333, 0.6667, 0.4321], ["N", 0.8333, 0.1667, 0.4321], ["Ga", 0.0, 0.5, 0.389], ["Ga", 0.1667, 0.8333, 0.389], ["Ga", 0.0, 0.0, 0.389], ["Ga", 0.1667, 0.3333, 0.389], ["Ga", 0.3333, 0.6667, 0.389], ["Ga", 0.3333, 0.1667, 0.389], ["Ga", 0.5, 0.5, 0.389], ["Ga", 0.6667, 0.8333, 0.389], ["Ga", 0.5, 0.0, 0.389], ["Ga", 0.6667, 0.3333, 0.389], ["Ga", 0.8333, 0.6667, 0.389], ["Ga", 0.8333, 0.1667, 0.389], ["N", 0.1667, 0.6667, 0.3749], ["N", 0.3333, 1.0, 0.3749], ["N", 0.1667, 0.1667, 0.3749], ["N", 0.3333, 0.5, 0.3749], ["N", 0.5, 0.8333, 0.3749], ["N", 0.5, 0.3333, 0.3749], ["N", 0.6667, 0.6667, 0.3749], ["N", 0.8333, 1.0, 0.3749], ["N", 0.6667, 0.1667, 0.3749], ["N", 0.8333, 0.5, 0.3749], ["N", 0.0, 0.8333, 0.3749], ["N", 1.0, 0.3333, 0.3749], ["H", 0.3333, 1.0, 0.3525], ["H", 0.1667, 0.1667, 0.3525], ["H", 0.3333, 0.5, 0.3525], ["H", 0.5, 0.8333, 0.3525], ["H", 0.6667, 0.6667, 0.3525], ["H", 0.6667, 0.1667, 0.3525], ["H", 0.8333, 0.5, 0.3525], ["H", 0.0, 0.8333, 0.3525], ["H", 1.0, 0.3333, 0.3525], ["Ga", 0.9959, 0.5033, 0.0002], ["Ga", 0.1679, 0.8334, 0.9999], ["Ga", 0.9991, 0.9983, 0.0018], ["Ga", 0.1621, 0.3294, 0.0], ["Ga", 0.3331, 0.6622, 0.0001], ["Ga", 0.3337, 0.1616, 0.9996], ["Ga", 0.4929, 0.4968, 0.0001], ["Ga", 0.6681, 0.8373, 0.9986], ["Ga", 0.4965, 0.9978, 0.9982], ["Ga", 0.666, 0.3365, 0.9992], ["Ga", 0.8311, 0.6657, 0.9999], ["Ga", 0.8327, 0.1711, 0.0012], ["N", 0.1673, 0.6667, 0.0133], ["N", 0.333, 0.9974, 0.0148], ["N", 0.1676, 0.1652, 0.0135], ["N", 0.3276, 0.4952, 0.0152], ["N", 0.5, 0.833, 0.0134], ["N", 0.4975, 0.3317, 0.0141], ["N", 0.6627, 0.667, 0.0125], ["N", 0.8328, 0.0021, 0.0146], ["N", 0.6626, 0.1665, 0.0128], ["N", 0.8299, 0.5005, 0.0151], ["N", 0.9997, 0.8316, 0.0145], ["N", 0.9993, 0.3366, 0.0145], ["Ga", 0.167, 0.6667, 0.0567], ["Ga", 0.3336, 0.9997, 0.0571], ["Ga", 0.1676, 0.167, 0.0569], ["Ga", 0.3327, 0.4994, 0.0574], ["Ga", 0.5003, 0.8336, 0.0565], ["Ga", 0.4998, 0.3331, 0.0568], ["Ga", 0.6661, 0.6669, 0.0564], ["Ga", 0.8328, 0.9999, 0.0573], ["Ga", 0.6655, 0.1665, 0.0565], ["Ga", 0.8327, 0.4999, 0.0573], ["Ga", 0.0002, 0.8328, 0.0572], ["Ga", 0.0004, 0.3341, 0.0572], ["N", 0.0, 0.5, 0.0713], ["N", 0.1667, 0.8333, 0.0713], ["N", 0.0, 0.0, 0.0713], ["N", 0.1667, 0.3333, 0.0713], ["N", 0.3333, 0.6667, 0.0713], ["N", 0.3333, 0.1667, 0.0713], ["N", 0.5, 0.5, 0.0713], ["N", 0.6667, 0.8333, 0.0713], ["N", 0.5, 0.0, 0.0713], ["N", 0.6667, 0.3333, 0.0713], ["N", 0.8333, 0.6667, 0.0713], ["N", 0.8333, 0.1667, 0.0713], ["Ga", 0.0, 0.5, 0.1144], ["Ga", 0.1667, 0.8333, 0.1144], ["Ga", 0.0, 0.0, 0.1144], ["Ga", 0.1667, 0.3333, 0.1144], ["Ga", 0.3333, 0.6667, 0.1144], ["Ga", 0.3333, 0.1667, 0.1144], ["Ga", 0.5, 0.5, 0.1144], ["Ga", 0.6667, 0.8333, 0.1144], ["Ga", 0.5, 0.0, 0.1144], ["Ga", 0.6667, 0.3333, 0.1144], ["Ga", 0.8333, 0.6667, 0.1144], ["Ga", 0.8333, 0.1667, 0.1144], ["N", 0.1667, 0.6667, 0.1285], ["N", 0.3333, 1.0, 0.1285], ["N", 0.1667, 0.1667, 0.1285], ["N", 0.3333, 0.5, 0.1285], ["N", 0.5, 0.8333, 0.1285], ["N", 0.5, 0.3333, 0.1285], ["N", 0.6667, 0.6667, 0.1285], ["N", 0.8333, 1.0, 0.1285], ["N", 0.6667, 0.1667, 0.1285], ["N", 0.8333, 0.5, 0.1285], ["N", 0.0, 0.8333, 0.1285], ["N", 1.0, 0.3333, 0.1285], ["Ga", 0.1667, 0.6667, 0.1715], ["Ga", 0.3333, 1.0, 0.1715], ["Ga", 0.1667, 0.1667, 0.1715], ["Ga", 0.3333, 0.5, 0.1715], ["Ga", 0.5, 0.8333, 0.1715], ["Ga", 0.5, 0.3333, 0.1715], ["Ga", 0.6667, 0.6667, 0.1715], ["Ga", 0.8333, 1.0, 0.1715], ["Ga", 0.6667, 0.1667, 0.1715], ["Ga", 0.8333, 0.5, 0.1715], ["Ga", 0.0, 0.8333, 0.1715], ["Ga", 1.0, 0.3333, 0.1715], ["N", 0.0, 0.5, 0.1856], ["N", 0.1667, 0.8333, 0.1856], ["N", 0.0, 0.0, 0.1856], ["N", 0.1667, 0.3333, 0.1856], ["N", 0.3333, 0.6667, 0.1856], ["N", 0.3333, 0.1667, 0.1856], ["N", 0.5, 0.5, 0.1856], ["N", 0.6667, 0.8333, 0.1856], ["N", 0.5, 0.0, 0.1856], ["N", 0.6667, 0.3333, 0.1856], ["N", 0.8333, 0.6667, 0.1856], ["N", 0.8333, 0.1667, 0.1856], ["Ga", 0.0, 0.5, 0.2287], ["Ga", 0.1667, 0.8333, 0.2287], ["Ga", 0.0, 0.0, 0.2287], ["Ga", 0.1667, 0.3333, 0.2287], ["Ga", 0.3333, 0.6667, 0.2287], ["Ga", 0.3333, 0.1667, 0.2287], ["Ga", 0.5, 0.5, 0.2287], ["Ga", 0.6667, 0.8333, 0.2287], ["Ga", 0.5, 0.0, 0.2287], ["Ga", 0.6667, 0.3333, 0.2287], ["Ga", 0.8333, 0.6667, 0.2287], ["Ga", 0.8333, 0.1667, 0.2287], ["N", 0.1667, 0.6667, 0.2428], ["N", 0.3333, 1.0, 0.2428], ["N", 0.1667, 0.1667, 0.2428], ["N", 0.3333, 0.5, 0.2428], ["N", 0.5, 0.8333, 0.2428], ["N", 0.5, 0.3333, 0.2428], ["N", 0.6667, 0.6667, 0.2428], ["N", 0.8333, 1.0, 0.2428], ["N", 0.6667, 0.1667, 0.2428], ["N", 0.8333, 0.5, 0.2428], ["N", 0.0, 0.8333, 0.2428], ["N", 1.0, 0.3333, 0.2428], ["H", 0.3333, 1.0, 0.2653], ["H", 0.1667, 0.1667, 0.2653], ["H", 0.3333, 0.5, 0.2653], ["H", 0.5, 0.8333, 0.2653], ["H", 0.6667, 0.6667, 0.2653], ["H", 0.6667, 0.1667, 0.2653], ["H", 0.8333, 0.5, 0.2653], ["H", 0.0, 0.8333, 0.2653], ["H", 1.0, 0.3333, 0.2653], ["Al", 0.303, 0.4737, 0.9417], ["Al", 0.5445, 0.7032, 0.7922], ["O", 0.514, 0.1546, 0.7053], ["O", 0.6586, 0.6867, 0.7126], ["O", 0.3625, 0.1238, 0.8422], ["O", 0.6243, 0.4551, 0.6951], ["O", 0.5134, 0.5589, 0.8573], ["O", 0.2228, 0.931, 0.718], ["O", 0.2613, 0.3457, 0.8279], ["O", 0.2423, 0.8506, 0.803], ["Al", 0.8133, 0.048, 0.8831], ["Sc", 0.5291, 0.7714, 0.8662], ["O", 0.019, 0.0273, 0.8179], ["Sc", 0.9894, 0.3648, 0.9376], ["O", 0.7153, 0.4995, 0.7617], ["O", 0.424, 0.5249, 0.7924], ["Sc", 0.4891, 0.8136, 0.9363], ["O", 0.9352, 0.708, 0.9042], ["O", 0.8705, 0.1883, 0.6583], ["O", 0.945, 0.0982, 0.9123], ["O", 0.9016, 0.2051, 0.861], ["Al", 0.4462, 0.4506, 0.8265], ["O", 0.9767, 0.9877, 0.961], ["O", 0.4094, 0.2892, 0.7412], ["O", 0.9189, 0.1066, 0.7466], ["O", 0.6671, 0.3066, 0.6567], ["O", 0.7192, 0.9869, 0.7028], ["Sc", 0.758, 0.8691, 0.7358], ["O", 0.2508, 0.7087, 0.7463], ["O", 0.6865, 0.8831, 0.9578], ["O", 0.9688, 0.4997, 0.9602], ["Al", 0.4334, 0.8142, 0.7428], ["O", 0.9964, 0.4846, 0.6561], ["O", 0.7547, 0.0387, 0.7947], ["Sc", 0.2727, 0.7576, 0.839], ["O", 0.4293, 0.8211, 0.7045], ["O", 0.5056, 0.6727, 0.9075], ["Al", 0.2237, 0.6377, 0.8947], ["O", 0.0209, 0.2971, 0.7048], ["O", 0.1514, 0.3308, 0.9589], ["O", 0.648, 0.9966, 0.8997], ["O", 0.6624, 0.3638, 0.9591], ["Sc", 0.2023, 0.9987, 0.8146], ["O", 0.1725, 0.8535, 0.9591], ["O", 0.456, 0.9178, 0.8569], ["O", 0.3638, 0.1875, 0.6593], ["O", 0.6482, 0.7878, 0.6587], ["Sc", 0.7577, 0.5403, 0.8067], ["O", 0.0902, 0.6252, 0.8689], ["O", 0.4656, 0.968, 0.9579], ["Al", 0.9256, 0.0623, 0.7849], ["O", 0.6157, 0.4662, 0.9085], ["O", 0.8001, 0.6406, 0.6566], ["O", 0.1878, 0.8487, 0.661], ["Al", 0.2594, 0.0498, 0.8783], ["O", 0.8547, 0.1788, 0.9604], ["Sc", 0.8831, 0.5057, 0.7425], ["Sc", 0.9584, 0.0782, 0.6953], ["O", 0.1806, 0.591, 0.8042], ["Sc", 0.8068, 0.518, 0.9313], ["Al", 0.498, 0.5162, 0.8949], ["Al", 0.6547, 0.6332, 0.6755], ["O", 0.409, 0.0781, 0.9028], ["O", 0.1659, 0.157, 0.7071], ["Al", 0.1642, 0.7035, 0.7793], ["O", 0.3675, 0.464, 0.7079], ["O", 0.1774, 0.489, 0.9159], ["O", 0.4836, 0.9745, 0.7612], ["Al", 0.5236, 0.282, 0.6801], ["Sc", 0.2073, 0.7561, 0.6993], ["O", 0.4468, 0.4591, 0.9606], ["Sc", 0.8459, 0.3545, 0.8663], ["Sc", 0.3861, 0.0886, 0.7431], ["O", 0.1805, 0.3696, 0.6557], ["O", 0.1554, 0.8896, 0.8584], ["O", 0.867, 0.394, 0.9076], ["Sc", 0.0419, 0.8785, 0.7486], ["O", 0.3257, 0.3547, 0.9124], ["O", 0.805, 0.3527, 0.708], ["Al", 0.5711, 0.9818, 0.7958], ["Al", 0.5337, 0.0497, 0.8834], ["O", 0.8925, 0.6958, 0.8384], ["O", 0.3586, 0.6426, 0.9604], ["Sc", 0.0078, 0.8411, 0.9387], ["Al", 0.1485, 0.1712, 0.9114], ["Al", 0.0191, 0.3481, 0.6693], ["O", 0.3441, 0.6552, 0.6596], ["O", 0.9354, 0.9025, 0.7149], ["Al", 0.5669, 0.8666, 0.6794], ["O", 0.9228, 0.367, 0.7624], ["O", 0.1682, 0.0188, 0.9157], ["Al", 0.3271, 0.9819, 0.9389], ["O", 0.5013, 0.8108, 0.8127], ["O", 0.8475, 0.6773, 0.9597], ["Sc", 0.1914, 0.0245, 0.6805], ["O", 0.9945, 0.6309, 0.7076], ["O", 0.7649, 0.8993, 0.8607], ["O", 0.3535, 0.1414, 0.9593], ["O", 0.6826, 0.6839, 0.8062], ["Sc", 0.8263, 0.2576, 0.7995], ["O", 0.6018, 0.1511, 0.8057], ["O", 0.0025, 0.6863, 0.7683], ["O", 0.1777, 0.3529, 0.7536], ["Sc", 0.8433, 0.5015, 0.6784], ["Al", 0.5428, 0.2224, 0.8333], ["Sc", 0.0771, 0.2041, 0.8423], ["Al", 0.0073, 0.7262, 0.8692], ["Sc", 0.208, 0.4334, 0.7943], ["O", 0.1666, 0.1504, 0.8731], ["Al", 0.0026, 0.2883, 0.7426], ["O", 0.5681, 0.9998, 0.6571], ["O", 0.8315, 0.4118, 0.8235], ["Sc", 0.5642, 0.4937, 0.7341], ["Sc", 0.8396, 0.837, 0.8277], ["Sc", 0.4851, 0.3233, 0.9391], ["O", 0.8835, 0.8865, 0.7733], ["Al", 0.3434, 0.5019, 0.6719], ["O", 0.3256, 0.642, 0.8635], ["O", 0.0087, 0.2454, 0.8014], ["O", 0.0275, 0.0189, 0.6587], ["O", 0.5582, 0.7716, 0.7567], ["Al", 0.2678, 0.3073, 0.7277], ["O", 0.6362, 0.2153, 0.8648], ["O", 0.4938, 0.5102, 0.6551], ["O", 0.3217, 0.8015, 0.9131], ["Al", 0.8513, 0.0282, 0.9479], ["O", 0.5632, 0.3854, 0.8212], ["O", 0.2087, 0.0331, 0.7706], ["Sc", 0.6943, 0.1612, 0.6892]]}, "structure_after_r2scan": {"lattice_angstrom": [[9.567, 5.524, 0.0], [-9.567, 5.524, 0.0], [0.0, 0.0, 45.42]], "sites_fractional": [["Ga", 0.003, 0.501, 0.6153], ["Ga", 0.1717, 0.835, 0.6203], ["Ga", 0.003, 0.0011, 0.6189], ["Ga", 0.171, 0.3348, 0.6152], ["Ga", 0.3336, 0.6656, 0.6193], ["Ga", 0.3413, 0.1718, 0.6182], ["Ga", 0.502, 0.5025, 0.6149], ["Ga", 0.6646, 0.828, 0.6183], ["Ga", 0.5083, 0.9999, 0.6191], ["Ga", 0.6693, 0.33, 0.6162], ["Ga", 0.8331, 0.6679, 0.6169], ["Ga", 0.8351, 0.1649, 0.6177], ["N", 0.1699, 0.6696, 0.6042], ["N", 0.3399, 0.0023, 0.6054], ["N", 0.1717, 0.1672, 0.6039], ["N", 0.335, 0.5021, 0.6022], ["N", 0.4997, 0.8304, 0.604], ["N", 0.5048, 0.3357, 0.6032], ["N", 0.6689, 0.6679, 0.6022], ["N", 0.8334, 0.9967, 0.6049], ["N", 0.6708, 0.1654, 0.6029], ["N", 0.8348, 0.5005, 0.6034], ["N", 0.004, 0.8341, 0.6048], ["N", 0.0018, 0.3321, 0.6027], ["Ga", 0.1682, 0.6681, 0.561], ["Ga", 0.3345, 0.0, 0.5616], ["Ga", 0.1675, 0.1664, 0.5607], ["Ga", 0.3335, 0.5011, 0.5599], ["Ga", 0.4998, 0.8328, 0.5611], ["Ga", 0.5003, 0.3333, 0.5602], ["Ga", 0.6673, 0.6675, 0.5599], ["Ga", 0.8332, 0.9992, 0.5612], ["Ga", 0.667, 0.1658, 0.5604], ["Ga", 0.8332, 0.5002, 0.5604], ["Ga", 0.0011, 0.8336, 0.5613], ["Ga", 0.9998, 0.3327, 0.56], ["N", 0.0, 0.5, 0.5465], ["N", 0.1667, 0.8333, 0.5465], ["N", 0.0, 0.0, 0.5465], ["N", 0.1667, 0.3333, 0.5465], ["N", 0.3333, 0.6667, 0.5465], ["N", 0.3333, 0.1667, 0.5465], ["N", 0.5, 0.5, 0.5465], ["N", 0.6667, 0.8333, 0.5465], ["N", 0.5, 0.0, 0.5465], ["N", 0.6667, 0.3333, 0.5465], ["N", 0.8333, 0.6667, 0.5465], ["N", 0.8333, 0.1667, 0.5465], ["Ga", 0.0, 0.5, 0.5034], ["Ga", 0.1667, 0.8333, 0.5034], ["Ga", 0.0, 0.0, 0.5034], ["Ga", 0.1667, 0.3333, 0.5034], ["Ga", 0.3333, 0.6667, 0.5034], ["Ga", 0.3333, 0.1667, 0.5034], ["Ga", 0.5, 0.5, 0.5034], ["Ga", 0.6667, 0.8333, 0.5034], ["Ga", 0.5, 0.0, 0.5034], ["Ga", 0.6667, 0.3333, 0.5034], ["Ga", 0.8333, 0.6667, 0.5034], ["Ga", 0.8333, 0.1667, 0.5034], ["N", 0.1667, 0.6667, 0.4893], ["N", 0.3333, 1.0, 0.4893], ["N", 0.1667, 0.1667, 0.4893], ["N", 0.3333, 0.5, 0.4893], ["N", 0.5, 0.8333, 0.4893], ["N", 0.5, 0.3333, 0.4893], ["N", 0.6667, 0.6667, 0.4893], ["N", 0.8333, 1.0, 0.4893], ["N", 0.6667, 0.1667, 0.4893], ["N", 0.8333, 0.5, 0.4893], ["N", 0.0, 0.8333, 0.4893], ["N", 1.0, 0.3333, 0.4893], ["Ga", 0.1667, 0.6667, 0.4462], ["Ga", 0.3333, 1.0, 0.4462], ["Ga", 0.1667, 0.1667, 0.4462], ["Ga", 0.3333, 0.5, 0.4462], ["Ga", 0.5, 0.8333, 0.4462], ["Ga", 0.5, 0.3333, 0.4462], ["Ga", 0.6667, 0.6667, 0.4462], ["Ga", 0.8333, 1.0, 0.4462], ["Ga", 0.6667, 0.1667, 0.4462], ["Ga", 0.8333, 0.5, 0.4462], ["Ga", 0.0, 0.8333, 0.4462], ["Ga", 1.0, 0.3333, 0.4462], ["N", 0.0, 0.5, 0.4321], ["N", 0.1667, 0.8333, 0.4321], ["N", 0.0, 0.0, 0.4321], ["N", 0.1667, 0.3333, 0.4321], ["N", 0.3333, 0.6667, 0.4321], ["N", 0.3333, 0.1667, 0.4321], ["N", 0.5, 0.5, 0.4321], ["N", 0.6667, 0.8333, 0.4321], ["N", 0.5, 0.0, 0.4321], ["N", 0.6667, 0.3333, 0.4321], ["N", 0.8333, 0.6667, 0.4321], ["N", 0.8333, 0.1667, 0.4321], ["Ga", 0.0, 0.5, 0.389], ["Ga", 0.1667, 0.8333, 0.389], ["Ga", 0.0, 0.0, 0.389], ["Ga", 0.1667, 0.3333, 0.389], ["Ga", 0.3333, 0.6667, 0.389], ["Ga", 0.3333, 0.1667, 0.389], ["Ga", 0.5, 0.5, 0.389], ["Ga", 0.6667, 0.8333, 0.389], ["Ga", 0.5, 0.0, 0.389], ["Ga", 0.6667, 0.3333, 0.389], ["Ga", 0.8333, 0.6667, 0.389], ["Ga", 0.8333, 0.1667, 0.389], ["N", 0.1667, 0.6667, 0.3749], ["N", 0.3333, 1.0, 0.3749], ["N", 0.1667, 0.1667, 0.3749], ["N", 0.3333, 0.5, 0.3749], ["N", 0.5, 0.8333, 0.3749], ["N", 0.5, 0.3333, 0.3749], ["N", 0.6667, 0.6667, 0.3749], ["N", 0.8333, 1.0, 0.3749], ["N", 0.6667, 0.1667, 0.3749], ["N", 0.8333, 0.5, 0.3749], ["N", 0.0, 0.8333, 0.3749], ["N", 1.0, 0.3333, 0.3749], ["H", 0.3333, 1.0, 0.3525], ["H", 0.1667, 0.1667, 0.3525], ["H", 0.3333, 0.5, 0.3525], ["H", 0.5, 0.8333, 0.3525], ["H", 0.6667, 0.6667, 0.3525], ["H", 0.6667, 0.1667, 0.3525], ["H", 0.8333, 0.5, 0.3525], ["H", 0.0, 0.8333, 0.3525], ["H", 1.0, 0.3333, 0.3525], ["Ga", 0.9942, 0.503, 0.0004], ["Ga", 0.1661, 0.8339, 0.0], ["Ga", 0.9976, 0.9989, 0.002], ["Ga", 0.1607, 0.33, 0.0001], ["Ga", 0.3319, 0.6626, 0.0004], ["Ga", 0.3326, 0.1614, 0.9996], ["Ga", 0.4909, 0.4963, 0.0001], ["Ga", 0.6668, 0.8376, 0.9988], ["Ga", 0.495, 0.9979, 0.9987], ["Ga", 0.6642, 0.3375, 0.9992], ["Ga", 0.8303, 0.6664, 0.0001], ["Ga", 0.8313, 0.1716, 0.0015], ["N", 0.166, 0.6671, 0.0133], ["N", 0.3316, 0.9973, 0.0149], ["N", 0.1666, 0.1657, 0.0134], ["N", 0.3263, 0.4955, 0.0153], ["N", 0.4989, 0.8331, 0.0135], ["N", 0.4958, 0.3317, 0.0142], ["N", 0.6614, 0.667, 0.0125], ["N", 0.8315, 0.0027, 0.0147], ["N", 0.6613, 0.1674, 0.0128], ["N", 0.8285, 0.501, 0.0151], ["N", 0.9986, 0.8325, 0.0146], ["N", 0.9981, 0.3368, 0.0147], ["Ga", 0.1668, 0.6668, 0.0567], ["Ga", 0.3334, 0.9997, 0.0572], ["Ga", 0.1675, 0.1671, 0.0568], ["Ga", 0.3325, 0.4993, 0.0574], ["Ga", 0.5001, 0.8337, 0.0566], ["Ga", 0.4996, 0.3331, 0.0568], ["Ga", 0.6659, 0.6668, 0.0563], ["Ga", 0.8327, 0.0001, 0.0574], ["Ga", 0.6652, 0.1667, 0.0565], ["Ga", 0.8325, 0.4999, 0.0573], ["Ga", 0.0001, 0.8329, 0.0572], ["Ga", 0.0003, 0.3342, 0.0573], ["N", 0.0, 0.5, 0.0713], ["N", 0.1667, 0.8333, 0.0713], ["N", 0.0, 0.0, 0.0713], ["N", 0.1667, 0.3333, 0.0713], ["N", 0.3333, 0.6667, 0.0713], ["N", 0.3333, 0.1667, 0.0713], ["N", 0.5, 0.5, 0.0713], ["N", 0.6667, 0.8333, 0.0713], ["N", 0.5, 0.0, 0.0713], ["N", 0.6667, 0.3333, 0.0713], ["N", 0.8333, 0.6667, 0.0713], ["N", 0.8333, 0.1667, 0.0713], ["Ga", 0.0, 0.5, 0.1144], ["Ga", 0.1667, 0.8333, 0.1144], ["Ga", 0.0, 0.0, 0.1144], ["Ga", 0.1667, 0.3333, 0.1144], ["Ga", 0.3333, 0.6667, 0.1144], ["Ga", 0.3333, 0.1667, 0.1144], ["Ga", 0.5, 0.5, 0.1144], ["Ga", 0.6667, 0.8333, 0.1144], ["Ga", 0.5, 0.0, 0.1144], ["Ga", 0.6667, 0.3333, 0.1144], ["Ga", 0.8333, 0.6667, 0.1144], ["Ga", 0.8333, 0.1667, 0.1144], ["N", 0.1667, 0.6667, 0.1285], ["N", 0.3333, 1.0, 0.1285], ["N", 0.1667, 0.1667, 0.1285], ["N", 0.3333, 0.5, 0.1285], ["N", 0.5, 0.8333, 0.1285], ["N", 0.5, 0.3333, 0.1285], ["N", 0.6667, 0.6667, 0.1285], ["N", 0.8333, 1.0, 0.1285], ["N", 0.6667, 0.1667, 0.1285], ["N", 0.8333, 0.5, 0.1285], ["N", 0.0, 0.8333, 0.1285], ["N", 1.0, 0.3333, 0.1285], ["Ga", 0.1667, 0.6667, 0.1715], ["Ga", 0.3333, 1.0, 0.1715], ["Ga", 0.1667, 0.1667, 0.1715], ["Ga", 0.3333, 0.5, 0.1715], ["Ga", 0.5, 0.8333, 0.1715], ["Ga", 0.5, 0.3333, 0.1715], ["Ga", 0.6667, 0.6667, 0.1715], ["Ga", 0.8333, 1.0, 0.1715], ["Ga", 0.6667, 0.1667, 0.1715], ["Ga", 0.8333, 0.5, 0.1715], ["Ga", 0.0, 0.8333, 0.1715], ["Ga", 1.0, 0.3333, 0.1715], ["N", 0.0, 0.5, 0.1856], ["N", 0.1667, 0.8333, 0.1856], ["N", 0.0, 0.0, 0.1856], ["N", 0.1667, 0.3333, 0.1856], ["N", 0.3333, 0.6667, 0.1856], ["N", 0.3333, 0.1667, 0.1856], ["N", 0.5, 0.5, 0.1856], ["N", 0.6667, 0.8333, 0.1856], ["N", 0.5, 0.0, 0.1856], ["N", 0.6667, 0.3333, 0.1856], ["N", 0.8333, 0.6667, 0.1856], ["N", 0.8333, 0.1667, 0.1856], ["Ga", 0.0, 0.5, 0.2287], ["Ga", 0.1667, 0.8333, 0.2287], ["Ga", 0.0, 0.0, 0.2287], ["Ga", 0.1667, 0.3333, 0.2287], ["Ga", 0.3333, 0.6667, 0.2287], ["Ga", 0.3333, 0.1667, 0.2287], ["Ga", 0.5, 0.5, 0.2287], ["Ga", 0.6667, 0.8333, 0.2287], ["Ga", 0.5, 0.0, 0.2287], ["Ga", 0.6667, 0.3333, 0.2287], ["Ga", 0.8333, 0.6667, 0.2287], ["Ga", 0.8333, 0.1667, 0.2287], ["N", 0.1667, 0.6667, 0.2428], ["N", 0.3333, 1.0, 0.2428], ["N", 0.1667, 0.1667, 0.2428], ["N", 0.3333, 0.5, 0.2428], ["N", 0.5, 0.8333, 0.2428], ["N", 0.5, 0.3333, 0.2428], ["N", 0.6667, 0.6667, 0.2428], ["N", 0.8333, 1.0, 0.2428], ["N", 0.6667, 0.1667, 0.2428], ["N", 0.8333, 0.5, 0.2428], ["N", 0.0, 0.8333, 0.2428], ["N", 1.0, 0.3333, 0.2428], ["H", 0.3333, 1.0, 0.2653], ["H", 0.1667, 0.1667, 0.2653], ["H", 0.3333, 0.5, 0.2653], ["H", 0.5, 0.8333, 0.2653], ["H", 0.6667, 0.6667, 0.2653], ["H", 0.6667, 0.1667, 0.2653], ["H", 0.8333, 0.5, 0.2653], ["H", 0.0, 0.8333, 0.2653], ["H", 1.0, 0.3333, 0.2653], ["Al", 0.2987, 0.4743, 0.9419], ["Al", 0.5396, 0.7037, 0.7924], ["O", 0.5111, 0.1575, 0.7054], ["O", 0.6537, 0.6885, 0.7127], ["O", 0.3572, 0.1257, 0.8426], ["O", 0.6208, 0.4573, 0.6953], ["O", 0.5058, 0.5583, 0.8573], ["O", 0.2203, 0.932, 0.718], ["O", 0.2541, 0.3461, 0.8278], ["O", 0.2392, 0.8528, 0.8034], ["Al", 0.807, 0.0486, 0.8831], ["Sc", 0.523, 0.7718, 0.8659], ["O", 0.0135, 0.0281, 0.818], ["Sc", 0.9847, 0.3647, 0.9375], ["O", 0.714, 0.5028, 0.7617], ["O", 0.4181, 0.526, 0.7926], ["Sc", 0.4863, 0.8141, 0.9366], ["O", 0.9293, 0.7094, 0.9043], ["O", 0.8675, 0.1891, 0.6583], ["O", 0.9393, 0.0988, 0.9123], ["O", 0.8944, 0.206, 0.8615], ["Al", 0.4389, 0.45, 0.8265], ["O", 0.9724, 0.989, 0.9613], ["O", 0.4078, 0.2922, 0.7417], ["O", 0.9147, 0.1078, 0.747], ["O", 0.665, 0.3088, 0.6569], ["O", 0.7175, 0.991, 0.7032], ["Sc", 0.7549, 0.8724, 0.736], ["O", 0.2482, 0.7097, 0.7465], ["O", 0.6831, 0.8837, 0.9581], ["O", 0.9648, 0.4983, 0.9606], ["Al", 0.4304, 0.8154, 0.7428], ["O", 0.9919, 0.4844, 0.6562], ["O", 0.7497, 0.0383, 0.7954], ["Sc", 0.2647, 0.7565, 0.8395], ["O", 0.4285, 0.8231, 0.7047], ["O", 0.5007, 0.6729, 0.9075], ["Al", 0.2179, 0.6411, 0.8956], ["O", 0.0153, 0.2977, 0.7048], ["O", 0.1468, 0.3323, 0.9591], ["O", 0.6424, 0.9982, 0.8998], ["O", 0.6573, 0.3666, 0.9594], ["Sc", 0.1982, 0.0009, 0.8148], ["O", 0.1685, 0.8556, 0.9593], ["O", 0.4494, 0.9168, 0.8573], ["O", 0.3621, 0.1897, 0.6595], ["O", 0.6436, 0.7892, 0.6589], ["Sc", 0.7516, 0.5404, 0.807], ["O", 0.0851, 0.6288, 0.8697], ["O", 0.4637, 0.9674, 0.9585], ["Al", 0.9206, 0.0632, 0.7851], ["O", 0.6097, 0.4663, 0.9085], ["O", 0.7961, 0.6427, 0.6568], ["O", 0.1861, 0.8501, 0.6609], ["Al", 0.2527, 0.052, 0.8785], ["O", 0.8514, 0.1794, 0.9608], ["Sc", 0.8826, 0.5096, 0.7426], ["Sc", 0.9569, 0.0801, 0.6952], ["O", 0.1747, 0.5928, 0.8045], ["Sc", 0.8021, 0.5195, 0.9315], ["Al", 0.4925, 0.5164, 0.8948], ["Al", 0.65, 0.6344, 0.6757], ["O", 0.4019, 0.0768, 0.9029], ["O", 0.1631, 0.1552, 0.708], ["Al", 0.1624, 0.7073, 0.7794], ["O", 0.3617, 0.4644, 0.7082], ["O", 0.1739, 0.4923, 0.9165], ["O", 0.4786, 0.9749, 0.7614], ["Al", 0.5215, 0.2846, 0.6802], ["Sc", 0.2066, 0.7564, 0.699], ["O", 0.4404, 0.4564, 0.961], ["Sc", 0.8385, 0.3549, 0.8666], ["Sc", 0.3824, 0.0899, 0.7432], ["O", 0.1757, 0.3669, 0.656], ["O", 0.1473, 0.8923, 0.8585], ["O", 0.8618, 0.3952, 0.9079], ["Sc", 0.0396, 0.8823, 0.7482], ["O", 0.3198, 0.3553, 0.9126], ["O", 0.8017, 0.3562, 0.7082], ["Al", 0.5657, 0.9814, 0.7961], ["Al", 0.5271, 0.05, 0.8833], ["O", 0.8857, 0.6956, 0.8387], ["O", 0.3563, 0.6431, 0.9607], ["Sc", 0.0044, 0.8441, 0.9386], ["Al", 0.1426, 0.1736, 0.9111], ["Al", 0.0153, 0.3485, 0.6693], ["O", 0.3315, 0.6513, 0.6601], ["O", 0.9305, 0.9041, 0.7149], ["Al", 0.5673, 0.8716, 0.6799], ["O", 0.9195, 0.3686, 0.7625], ["O", 0.1608, 0.0216, 0.9155], ["Al", 0.3253, 0.978, 0.939], ["O", 0.4971, 0.8109, 0.8131], ["O", 0.8472, 0.6796, 0.96], ["Sc", 0.1904, 0.0253, 0.6805], ["O", 0.9948, 0.6323, 0.7075], ["O", 0.7597, 0.8998, 0.861], ["O", 0.3518, 0.1397, 0.9595], ["O", 0.6768, 0.684, 0.8063], ["Sc", 0.82, 0.2577, 0.7995], ["O", 0.5956, 0.15, 0.8062], ["O", 0.0023, 0.6916, 0.768], ["O", 0.1728, 0.3509, 0.7537], ["Sc", 0.8413, 0.505, 0.6788], ["Al", 0.5371, 0.2232, 0.8334], ["Sc", 0.0694, 0.2051, 0.8421], ["Al", 0.0011, 0.7284, 0.8693], ["Sc", 0.2024, 0.4348, 0.7941], ["O", 0.1608, 0.1536, 0.873], ["Al", 0.9982, 0.2887, 0.7427], ["O", 0.5649, 0.002, 0.6574], ["O", 0.8232, 0.4102, 0.8236], ["Sc", 0.5621, 0.4963, 0.7345], ["Sc", 0.834, 0.8379, 0.8277], ["Sc", 0.4793, 0.3217, 0.9389], ["O", 0.8805, 0.8883, 0.7733], ["Al", 0.3375, 0.5014, 0.6722], ["O", 0.3192, 0.6445, 0.8644], ["O", 0.0022, 0.2464, 0.8016], ["O", 0.0267, 0.0205, 0.6588], ["O", 0.5547, 0.7733, 0.757], ["Al", 0.2651, 0.3076, 0.728], ["O", 0.6289, 0.2165, 0.8653], ["O", 0.4891, 0.5124, 0.6554], ["O", 0.3165, 0.8048, 0.9143], ["Al", 0.8472, 0.029, 0.948], ["O", 0.5564, 0.3854, 0.8213], ["O", 0.207, 0.0355, 0.7706], ["Sc", 0.6921, 0.1654, 0.6892]]}, "definitions": "The barrier for holes is the channel's valence edge less the insulator's, and that for electrons is the insulator's conduction edge less the channel's. By our own rule, the glass's valence edge passes over one filled level for every 20 anions, which in oxides usually puts it 0.2 to 0.7 eV under the highest, and with nitrogen can put it further. Its conduction edge passes over up to as many empty levels that are spread over fewer than ten atoms.", "run_times": ["r²SCAN and HSE06 on the channel's crystal (4 atoms): 11 s on 16 vCPUs (Intel Xeon).", "melt, quench and vibrations of the glass with PET-MAD, 6 runs (115 atoms): 2,733 to 3,621 s each on 4 vCPUs (AMD EPYC).", "r²SCAN relaxation of the glass in the DFT code, 6 runs (115 atoms): 91 to 997 s each on 16 vCPUs (AMD EPYC, Intel Xeon).", "levels of the glass in the DFT code, once with HSE06 and twice with dielectric-dependent PBE0, 6 runs (115 atoms): 231 to 349 s each on 16 vCPUs (AMD EPYC, Intel Xeon).", "melt and quench of the insulator on the channel with PET-MAD, 10 runs (297 atoms): 709 to 1,213 s each on 16 vCPUs (AMD EPYC, Intel Xeon).", "r²SCAN relaxation of the stack in the DFT code, 10 runs (387 atoms): 383 to 1,516 s each on 16 vCPUs (AMD EPYC, Intel Xeon)."]}